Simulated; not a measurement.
{"formula": "Zn2GeSiN4", "space_group": "I-4", "property": "point defect", "of": {"defect": "Al on Zn's site", "site": ["Zn", "2a", 0, 0, 0]}, "method": {"name": "HSE06 supercell at one k-point, with the atoms held where r²SCAN left them after a search in PBEsol, and corrected for its size", "program": "VASP 6.6.1, with our DFT code for the band gap and the permittivities, and pydefect 0.10.1 for the correction", "known_error": "Twenty donors' levels were 0.13 eV from measured ones on average, but the eight deeper than 0.1 eV were 0.3 off and the worst 1.2."}, "notes": ["Charges from +1 to −1 were calculated, in a supercell of 80 atoms whose images lie 9.6 Å apart. There, at one mean-value k-point, away from Γ, VASP relaxed eleven defect structures with PBEsol, and then, with r²SCAN, the best at each charge that the defect held. A relaxation stops, often at its first step in the second functional, once it is predicted to gain under 4 meV more in the first or 8 meV in the second, and that gain is counted. One that runs out of steps may have up to 50 meV left. The size correction (after Kumagai and Oba) uses a static permittivity of 9.5 to 9.8 by axis. Of two sites it is on the one that is lowest at a charge of +1, by 0.13 eV in PBEsol. Its other charges were started only there, and on another site its levels may differ.", "Only the nearest neighbours are listed, so longer bonds may be left out.", "The remaining notes are on the crystal's structure and ground state.", "The gap in r²SCAN is typically 20 to 30% too narrow, by our tests."], "caution": "Some of these results are doubtful; see the notes after them.", "values": {"host_band_gap_eV": 4.0, "stable_charges": [1, 0], "transition_levels": [{"charges": "+1/0", "above_valence_band_eV": 3.96, "below_conduction_band_eV": 0.04, "kind": "shallow donor"}]}, "structure": {"cell": {"a": 4.496, "c": 8.515}, "sites": [["Zn", "2a", 0, 0, 0], ["Zn", "2c", 0, 0.5, 0.25], ["Ge", "2b", 0, 0, 0.5], ["Si", "2d", 0, 0.5, 0.75], ["N", "8g", 0.2059, 0.2607, 0.6299]], "relaxed_in": "r²SCAN", "starting_structure": "a calculated one from the Open Quantum Materials Database"}, "ground_state": {"method": "r²SCAN", "program": "our DFT code", "energy_above_hull_meV_per_atom": 9, "magnetic_order": "none"}, "notes_on_the_results": {"notes": ["VASP then ran HSE06 on two of the defect's structures and on the perfect cell, with the atoms held. Those are the states that were stable in r²SCAN or might become so, and the hybrid hasn't tested any other charge. The valence-band top is the perfect cell's highest level, moved by r²SCAN's step from its k-point to the true top, and the gap of 4.0 eV is HSE06's by our DFT code.", "As the Fermi level rises through the gap, the defect's charge goes from +1 to 0. (+1/0) is shallow: no deeper state of its electron was found, and a hydrogen-like model with a calculated band mass of 0.27 free-electron masses binds it by roughly 0.04 eV. No negative state was found to be stable in the gap.", "Counting from the valence-band top, the study from r²SCAN's energies, in the same gap, has (+1/0) shallow, about 0.04 eV from the conduction-band bottom by a hydrogen-like model.", "At a charge of +1, it has 4 N at 1.91 Å, where Zn had 4 N at 2.03 Å.", "In HSE06 some of the charge is in a band at a charge of 0, so that state is left out.", "At a charge of −1 the extra electrons spread widely from each of the search's usual starting structures that settled in PBEsol, whose conduction band lies too low. So three distorted starting structures were relaxed again at a k-point where that band lies 0.95 eV higher. The lowest structure that kept those electrons localised was relaxed in r²SCAN at the usual k-point, and kept them there too.", "These further numbers aren't settled. A state at a charge of 0 isn't counted, since some of the charge is in a band. If it is counted, then by HSE06's own states, at +1 and 0, (+1/0) lies 0.39 eV inside the conduction band. The energy of so spread an electron depends on the cell. At its one k-point, the perfect crystal's lowest empty level lies 0.76 eV above the conduction-band bottom, and the electron gains up to 0.15 eV by exchange with itself.", "A shallow level's depth isn't the hybrid's own, since the model takes its mass and permittivity from the study in r²SCAN. HSE06 often makes so wide a gap too narrow, by a few tenths of an eV or, in the widest, by over 2 eV, so levels may lie further from one edge or both than is given, and one just inside the true gap may be missed.", "Another form of this crystal is 4 meV per atom lower, so this one may be unstable to a distortion that this supercell can't hold."]}, "run_times": {"this_property": ["Our DFT code, r²SCAN single point (8 atoms, 5×5×5 k-mesh): 5 s on 4 vCPUs (AMD EPYC).", "Our DFT code, HSE06 single point with band energies (8 atoms, 75 k-points, bands at 3 k-points): 25 s on 16 vCPUs (AMD EPYC).", "Our DFT code, r²SCAN single point with band energies (8 atoms, 245 k-points, bands at 4 k-points): 7 s on 4 vCPUs (AMD EPYC).", "Our DFT code, r²SCAN DFPT Γ-point phonons, permittivity and Born charges with their ground state (8 atoms, 5×5×5 k-mesh, further k-points of its own for the field's response): 21 s on 16 vCPUs (Intel Xeon).", "pydefect, finite-size charge corrections, 12 runs: 2 to 3 s each on 4 vCPUs (AMD EPYC), summing to 33 s.", "Its runs, timed or not, include those on the perfect crystal, and the semilocal search for the defect's structures."]}}